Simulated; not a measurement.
{"formula": "Cs2MgSn3Se8", "space_group": "P2_12_12_1", "property": "relaxed structure and ground state", "method": {"name": "vdW-DF3-opt2", "program": "VASP 6.6.1", "in_general": "The crystal is relaxed with density functional theory in VASP, a plane-wave PAW code, using vdW-DF3-opt2, a nonlocal van der Waals functional, with spin. DFT starts from a learned potential's guess (PET-MAD or PET-OMat) where that lies near the starting structure, and from the starting structure too where the guess goes far. A few collinear magnetic orders are tried wherever a moment survives, and the relaxation keeps the starting symmetry unless such an order lowers it. All this is at 0 K, for perfectly ordered crystals, without zero-point energy, spin–orbit coupling or a Hubbard U. VASP gives the energies, forces and stresses, and our own optimiser moves the atoms and the cell, with the stress corrected for the finite cutoff."}, "values": {"volume_Å3_per_atom": 32.72, "density_g_per_cm3": 4.63, "formation_energy_eV_per_atom": -0.738, "band_gap_eV": 1.0, "least_direct_gap_eV": 1.0, "magnetic_order": "none"}, "structure": {"cell": {"a": 7.901, "b": 12.556, "c": 18.471}, "sites": [["Cs", "4a", 0.2413, 0.1817, 0.1551], ["Cs", "4a", 0.2478, 0.8785, 0.0514], ["Mg", "4a", 0.0164, 0.9973, 0.3455], ["Sn", "4a", 0.0013, 0.4824, 0.6521], ["Sn", "4a", 0.231, 0.4241, 0.9839], ["Sn", "4a", 0.2416, 0.4405, 0.3214], ["Se", "4a", 0.0149, 0.1214, 0.9535], ["Se", "4a", 0.0206, 0.1165, 0.7394], ["Se", "4a", 0.0308, 0.8755, 0.2323], ["Se", "4a", 0.0407, 0.8695, 0.4556], ["Se", "4a", 0.2339, 0.6284, 0.1585], ["Se", "4a", 0.2367, 0.6265, 0.9549], ["Se", "4a", 0.2507, 0.8591, 0.8504], ["Se", "4a", 0.2521, 0.6433, 0.3512]], "relaxed_in": "vdW-DF3-opt2", "starting_structure": "a measured one from the Crystallography Open Database", "before_relaxation": {"space_group": "P2_12_12_1", "cell": {"a": 7.905, "b": 12.766, "c": 18.474}, "sites": [["Cs", "4a", 0.2457, 0.1827, 0.1551], ["Cs", "4a", 0.2492, 0.8699, 0.0535], ["Mg", "4a", 0.0204, 0.9972, 0.3473], ["Sn", "4a", 0.0065, 0.482, 0.6519], ["Sn", "4a", 0.2327, 0.4298, 0.9848], ["Sn", "4a", 0.2371, 0.4483, 0.3198], ["Se", "4a", 0.0085, 0.1151, 0.9523], ["Se", "4a", 0.0126, 0.1069, 0.7389], ["Se", "4a", 0.027, 0.8819, 0.2333], ["Se", "4a", 0.0344, 0.8746, 0.458], ["Se", "4a", 0.2313, 0.6232, 0.1569], ["Se", "4a", 0.2395, 0.6228, 0.9497], ["Se", "4a", 0.2435, 0.8651, 0.8513], ["Se", "4a", 0.2442, 0.6418, 0.3559]]}}, "measured": ["Measured at an unlisted temperature: a = 7.905 Å, b = 12.766 Å and c = 18.474 Å (Morris et al., Chemistry of Materials, 2013; COD 4001811). The relaxed volume is 1.7% smaller. In the measured cell, the relaxed fractional coordinates put every atom within 0.14 Å of its measured place."], "notes_on_the_results": {"notes": ["Relaxed Cs₂MgSn₃Se₈: space group P2_12_12_1, 56 atoms in the primitive cell, 32.72 Å³ per atom, 4.63 g/cm³", "Neighbours: Cs1 has 11 Se at 3.64 to 4.47 Å, 1 Cs at 4.26 Å, 4 Sn at 4.39 to 4.68 Å and 2 Mg at 4.46 and 4.57 Å [1 more Se at 5.14 Å]. Cs2 has 9 Se at 3.63 to 4.04 Å. Mg has 4 Se at 2.57 to 2.60 Å [MgSe₄ tetrahedron, angles 96 to 118°]. Sn1, Sn2 and Sn3 have 4 Se at 2.51 to 2.62 Å [SnSe₄ tetrahedron, angles 96 to 119°]. Se1 and Se6 have 2 Sn at 2.59 to 2.62 Å (83 to 98° apart) and 3 Cs at 3.63 to 4.20 Å. Se2 has 2 Sn at 2.58 and 2.62 Å (96° apart) and 3 Cs (1 at 3.88, 1 at 3.93 and 1 at 4.47 Å). Se3 has 1 Sn at 2.51 Å, 1 Mg at 2.59 Å and 3 Cs (1 at 3.76, 1 at 3.86 and 1 at 4.42 Å). Se4 has 1 Sn at 2.51 Å, 1 Mg at 2.60 Å and 3 Cs (1 at 3.84, 1 at 3.99 and 1 at 4.12 Å). Se5 has 1 Sn at 2.51 Å, 1 Mg at 2.57 Å and 1 Cs at 3.71 Å. Se7 has 1 Sn at 2.52 Å, 1 Mg at 2.58 Å and 2 Cs at 3.64 and 3.72 Å. Se8 has 2 Sn at 2.60 and 2.61 Å (83° apart) and 2 Cs at 3.93 and 4.03 Å. The shortest Sn–Sn distance is 3.46 Å and Mg–Sn 3.76 Å.", "Formation energy: −0.738 eV per atom, from bcc Cs (space group Im-3m), hcp Mg (space group P6_3/mmc), white Sn (space group I4_1/amd; vdW-DF3-opt2 puts this form 13 meV per atom lower than grey Sn) and trigonal Se (space group P3_121).", "Magnetism: no moments survive from a start with parallel spins.", "Band gap (vdW-DF3-opt2): 1.00 eV, direct, at Γ. The valence bands are as high at the zone-boundary point k = (0, 0, 0.5), to within 0.01 eV. Here k is in the reciprocal axes of the conventional cell."]}, "run_times": {"this_calculation": ["The learned potential PET-MAD, first guess at the structure, which DFT may not use (56 atoms): 27 s on 4 vCPUs (AMD EPYC).", "VASP, vdW-DF3-opt2 single point, 2 runs (56 atoms): 16 min (4 k-points, spin-polarised, light settings) and 18 min (12 k-points) on 32 vCPUs (AMD EPYC).", "The learned potential PET-OMat, finite-difference Hessian to precondition DFT's relaxation, 2 runs (56 atoms): 22 s each on 4 vCPUs (AMD EPYC).", "VASP, vdW-DF3-opt2 relaxation, 2 runs (56 atoms): 44 min (8 k-points, 4 steps) and 46 min (4 k-points, 7 steps) on 32 vCPUs (AMD EPYC).", "VASP, vdW-DF3-opt2 single point with band energies (56 atoms, 6 k-points, bands at 36 k-points): 64 min on 32 vCPUs (AMD EPYC).", "Together these used 100 vCPU-hours."]}}